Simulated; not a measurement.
{"formula": "Pu2TeF4", "space_group": "R-3m", "property": "magnetic ground state among collinear orders", "method": {"name": "r²SCAN", "program": "dft", "known_error": "On compounds of Ce, Yb and the actinides in our tests, it told rightly whether a magnet has a net moment or is an antiferromagnet in 29 of 41, and gave moments to 30 of 43 that have no magnetic order."}, "notes": ["The moments are spins alone, and a site's is that within a sphere whose radius is about 0.4 of its atom's shortest bond.", "The values with spin–orbit coupling rest on a further run, with no atom moved and the spins started along c. All the others leave it out. A small change in an actinide's spin doesn't show that the coupling matters little.", "The polarisation is averaged over about 0.1 eV.", "A partly filled 5f shell has several states in r²SCAN, and a calculation can end in one that is up to 0.1 eV per atom above the lowest, with another gap and another ranking of the magnetic orders. In our tests, r²SCAN's volumes for metals with moments on plutonium ran from 6% too small to 10% too large.", "The moments on plutonium are the spins alone, without the orbital moment, which opposes the spin and is usually as large or larger. The real moments on plutonium, and their order, may be quite different, and in many such metals they vanish. With five 5f electrons plutonium's real moment is about 1 μB at most, and with six it is zero, so a larger spin here doesn't mean a larger real moment.", "Without a U, r²SCAN can turn an insulating oxide or halide with moments into a metal.", "r²SCAN can give a metal moments that are too large, or that the real one lacks, and can choose the wrong order."], "caution": "Some of these results are doubtful; see the notes after them.", "structure": {"cell": {"a": 4.161, "c": 23.983}, "sites": [["Pu", "6c", 0, 0, 0.2386], ["Te", "3a", 0, 0, 0], ["F", "6c", 0, 0, 0.1399], ["F", "6c", 0, 0, 0.4364]], "relaxed_in": "r²SCAN", "starting_structure": "a calculated one from the Alexandria database"}, "values": {"magnetic_order": "ferromagnetic", "kind_of_order_is_decided_in_this_method": false, "net_moment_μB_per_formula_unit": 10.0, "magnetisation_T": 0.97, "site_moments_μB": {"Pu": 4.47, "Te": -0.06}, "spin_polarisation_at_fermi_level_percent": 100, "whole_band_gap_of_the_insulating_spin_eV": 2.2, "with_spin_orbit": {"sizes_of_spin_moments_μB": {"Pu": 4.31}, "net_spin_moment_μB_per_formula_unit": 9.7}, "without_it_on_the_same_k_points": {"sizes_of_spin_moments_μB": {"Pu": 4.47}, "net_spin_moment_μB_per_formula_unit": 10.0}, "list_of_orders_from_another_structure_or_filling": [{"order": "spins opposed in 2/3 of the Pu–Pu pairs at 4.15 Å, 2/3 at 4.22 Å, 1/3 at 5.18 Å and all at 6.63 Å", "energy_meV_per_magnetic_atom": -78}, {"order": "spins opposed in 2/3 of the Pu–Pu pairs at 4.15 Å, 1/3 at 4.22 Å, 1/3 at 5.18 Å and all at 6.63 Å", "energy_meV_per_magnetic_atom": -70}, {"order": "spins opposed in 2/3 of the Pu–Pu pairs at 4.15 Å, 1/3 at 4.22 Å, 2/3 at 5.18 Å and none at 6.63 Å", "energy_meV_per_magnetic_atom": -65}, {"order": "spins opposed in 2/3 of the Pu–Pu pairs at 4.15 Å, 2/3 at 4.22 Å, 2/3 at 5.18 Å and none at 6.63 Å", "energy_meV_per_magnetic_atom": -63}, {"order": "parallel spins", "energy_meV_per_magnetic_atom": 0}]}, "ground_state": {"method": "r²SCAN", "program": "dft", "energy_above_hull_meV_per_atom": 13}, "notes_on_the_results": {"notes": ["By their coarse meshes of k-points, the list's energies can be several meV off.", "The magnetic order is undecided, since the lowest states are too close to rank with confidence. One of them has opposed spins and no net moment, and the values are for another. The pairs that Te bridges at over 140° are Pu–Te–Pu at 6.61 Å (180°).", "This is the lowest state found from 12 collinear starts. The list's distances and energies, per Pu, are from rougher runs with fewer k-points, on the structure to which parallel spins first relaxed. With the two compared states relaxed and with the full k-points, the best other state lies 3.4 meV per Pu higher. The list leaves out further states, from +8.3 up.", "Parallel spins gain 93 meV per Pu in another structure, to which an opposed order led, and the comparison allows for that. Much of that gain may come from another filling of the f orbitals, and not from the atoms' moves.", "The list is from before parallel spins gained 93 meV per Pu, so its differences hold much of that gain, and aren't couplings of the spins.", "It is a half-metal, with its gap in the minority spin. DFT can miss strong correlation in the 5f bands of plutonium, so the real states at the Fermi level may be quite different.", "Spin–orbit coupling takes the ground state's density of states at the Fermi level from 0.11 to 0.31 per eV per atom."]}}